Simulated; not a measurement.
{"formula": "Ca2AcBiO6", "space_group": "R3", "property": "relaxed structure and formation energy", "method": {"name": "r²SCAN", "program": "dft", "known_error": "On oxides and halides in our tests, it missed measured formation enthalpies by 0.07 eV per atom and volumes by 1% on average."}, "notes": ["A learned potential took the relaxation's first steps, and DFT finished it. No distortion of lower symmetry was looked for, except any that an order of spins or orbitals brings, so the crystal may be unstable against one.", "The values with spin–orbit coupling rest on a further run, with no atom moved. All the others leave it out. In our tests on four compounds of Pb, formation energies lay 0.12 eV per atom below measured enthalpies on average without the coupling, and 0.03 below with it.", "The hull is built from a list of measured and predicted phases of these elements, in the same method. Most of those were relaxed by a learned potential and then loosely by DFT, which in a few left the potential's cell as it was.", "Without spin–orbit coupling, which lowers free atoms of Tl, Pb, Bi and Po, the cohesive energy is too high.", "A label such as Ca1 counts that element's sites, in the structure's order.", "The formation energy is relative to fcc Ca, rhombohedral Bi, fcc Ac and O₂ molecules.", "Our list of phases has no other structure of this formula, so none was compared.", "Actinium has no stable isotope, so this crystal is radioactive.", "The gap in r²SCAN is typically 20 to 30% too narrow, by our tests."], "structure": {"cell": {"a": 5.919, "c": 15.51}, "sites": [["Ca", "3a", 0, 0, 0], ["Ca", "3a", 0, 0, 0.4924], ["Bi", "3a", 0, 0, 0.7031], ["Ac", "3a", 0, 0, 0.2196], ["O", "9b", 0.0137, 0.7346, 0.6115], ["O", "9b", 0.0348, 0.3308, 0.7686]], "relaxed_in": "r²SCAN", "before_relaxation": {"source": "a calculated one from the Alexandria database", "space_group": "R3", "cell": {"a": 5.974, "c": 15.703}, "sites": [["Ca", "3a", 0, 0, 0], ["Ca", "3a", 0, 0, 0.4931], ["Bi", "3a", 0, 0, 0.7038], ["Ac", "3a", 0, 0, 0.2187], ["O", "9b", 0.0099, 0.7301, 0.6118], ["O", "9b", 0.0371, 0.3349, 0.7699]]}}, "values": {"formation_energy_eV_per_atom": -2.573, "energy_above_hull_meV_per_atom": 46, "cohesive_energy_eV_per_atom": 5.27, "band_gap_eV": 2.34, "gap_is_direct": false, "least_direct_gap_eV": 2.73, "density_g_per_cm3": 6.48, "volume_Å3_per_atom": 15.68, "magnetic_order": "none", "formation_energy_with_spin_orbit_eV_per_atom": -2.526, "band_gap_with_spin_orbit_eV": 2.27, "least_direct_gap_with_spin_orbit_eV": 2.71, "dimensions_of_bonding": 3, "is_polar": true, "nearest_neighbours_Å": {"Bi–O": 2.12, "Ca–O": 2.29, "Ac–O": 2.41}, "neighbours": {"Ca1": "6 O (3 at 2.29 and 3 at 2.46 Å) [CaO₆ octahedron, angles 75 to 107°]", "Ca2": "6 O (3 at 2.36 and 3 at 2.45 Å) [CaO₆ octahedron, angles 69 to 107°]", "Bi": "6 O (3 at 2.12 and 3 at 2.15 Å) [BiO₆ octahedron, angles 81 to 99°]", "Ac": "6 O (3 at 2.41 and 3 at 2.63 Å) [AcO₆ octahedron, angles 77 to 107°]", "O1": "1 Bi at 2.15 Å, 2 Ca at 2.29 and 2.45 Å and 1 Ac at 2.41 Å", "O2": "1 Bi at 2.12 Å, 2 Ca at 2.36 and 2.46 Å and 1 Ac at 2.63 Å"}, "shortest_distances_of_other_pairs_Å": {"Ca–Bi": 3.27, "Ca–Ac": 3.41}, "lowest_mixture_of_other_formulas": [{"formula": "Ca4Bi2O9", "space_group": "P2_1/c", "share_of_atoms": 0.5, "formation_energy_eV_per_atom": -2.258, "structure_is_by_analogy": true}, {"formula": "Ac3BiO7", "space_group": "Cmcm", "share_of_atoms": 0.367, "formation_energy_eV_per_atom": -2.891, "structure_is_by_analogy": true}, {"formula": "CaO", "space_group": "Fm-3m", "share_of_atoms": 0.133, "formation_energy_eV_per_atom": -3.219, "structure_is_from": "the Materials Project"}], "energy_above_that_mixture_meV_per_atom": 46}, "notes_on_the_results": {"notes": ["Through its 6 O, Ca1 shares a face with 1 Ac, edges with 3 Bi, and corners with 6 Ca (Ca–O–Ca 122 to 134°) and 3 Ac. Through its 6 O, Ca2 shares a face with 1 Bi, edges with 3 Ac, and corners with 6 Ca (Ca–O–Ca 122 to 134°) and 3 Bi. Through its 6 O, Bi shares a face with 1 Ca, edges with 3 Ca, and corners with 3 Ca and 6 Ac. Through its 6 O, Ac shares a face with 1 Ca, edges with 3 Ca, and corners with 3 Ca and 6 Bi.", "No moments survive from a start with parallel spins.", "The band gap is indirect, from a point near k = (0.37, 0.11, 0.33) to Γ. The least direct gap lies at the zone-boundary point k = (0, 0.5, 1). Here k is in the reciprocal axes of the conventional cell."]}, "run_times": {"relaxation_and_ground_state": ["The learned potential PET-MAD, first guess at the structure, which DFT may not use (10 atoms): 12 s on 4 vCPUs (Intel Xeon).", "r²SCAN single point, 3 runs (10 atoms): from 11 s (50 k-points) to 49 s (4×4×4 k-mesh, spin-polarised) on 4 vCPUs (Intel Xeon), summing to 1.7 min.", "r²SCAN relaxation (10 atoms, 4×4×4 k-mesh, 8 steps): 74 s on 4 vCPUs (Intel Xeon).", "r²SCAN single point with band energies, 3 runs (10 atoms, 4×4×4 k-mesh): from 18 s (bands at 30 k-points) to 28 s (bands at 81 k-points) on 4 vCPUs (Intel Xeon), summing to 72 s.", "r²SCAN+SOC single point with band energies (10 atoms, 50 k-points, bands at 10 k-points): 9 s on 16 vCPUs (AMD EPYC).", "Together these used 20 vCPU-minutes."]}}